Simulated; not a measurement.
{"material": "amorphous In₀.₈La₀.₂O₁.₅ on monolayer MoTe₂", "family": "amorphous insulators on monolayer channels", "design": {"channel": "MoTe2", "host": "In", "guest": "La", "share": 0.2, "nitrogen": 0}, "what": "one cell of amorphous In₀.₈La₀.₂O₁.₅", "formula": "In35La9O66", "method": "Quenched from the melt with the learned potential PET-MAD, which also gave the vibrations, and relaxed with its cell in r²SCAN (our DFT code). The gap with vibrations is from one snapshot, so its difference from the gap at rest is noisy. A gap is at Γ. It passes over one filled level for every 20 anions, and up to as many empty ones that are spread over fewer than ten atoms. The optical permittivity is from r²SCAN in VASP.", "check_against_measurements": {"summary": "This method failed its check, against 20 barriers for holes by photoemission on MoS₂ and WS₂ of one or more layers. A change of insulator was 1.31 eV off (root mean square), where 0.5 was allowed and predicting no change gives 1.28. The values were 1.0 eV off, and the worst, one each of TiO₂ and ZnO, 2.5 eV. Three changes of channel on silica were 0.95 eV off, against 0.57. Six conduction edges by internal photoemission were from 0.4 eV too low to 1.4 eV too high. These figures are from before hydrogen was tethered to the anions in the melt. The channel's gap, which the barrier for electrons subtracts, is unchecked, as are the density, the permittivity and the bonds.", "properties": {}}, "caveats": ["By our own rule, a cell is partly crystallised if its cations' strongest Bragg peak is over half a perfect crystal's. Glassy ones have 0.15 to 0.4 of it, and some lie between.", "The hybrid's gaps of these glasses can miss those of real films by about 2 eV either way. Silica's is 9.9 eV against a measured 8.9 (Afanas'ev and Stesmans, 2000)."], "quench_ps": 14.4, "partly_crystallised": false, "density_g_cm3": 6.359, "optical_permittivity_zz": 4.187, "gap_ev": {"r2scan": 1.863, "hse06": 2.815, "dielectric_dependent_pbe0": 3.438, "dielectric_dependent_pbe0_with_vibrations": 3.167}, "cations": {"In": {"anions_around": 5.229, "median_bond_angstrom": 2.147}, "La": {"anions_around": 6.444, "median_bond_angstrom": 2.442}}, "largest_force_left_ev_angstrom": 0.053, "structure_from_learned_potential": {"lattice_angstrom": [[11.82, 0.0, 0.0], [0.0, 11.82, 0.0], [0.0, 0.0, 11.82]], "sites_fractional": [["O", 0.7185, 0.6202, 0.6651], ["In", 0.3611, 0.1054, 0.2227], ["O", 0.3492, 0.42, 0.3646], ["O", 0.9053, 0.8384, 0.4342], ["O", 0.3873, 0.7285, 0.4305], ["La", 0.2701, 0.3733, 0.7691], ["In", 0.8646, 0.5333, 0.3339], ["In", 0.0403, 0.5212, 0.8892], ["In", 0.3131, 0.721, 0.2733], ["O", 0.5152, 0.5458, 0.5797], ["In", 0.7909, 0.0896, 0.2682], ["O", 0.3995, 0.996, 0.0858], ["O", 0.5978, 0.5947, 0.9039], ["O", 0.1854, 0.0956, 0.205], ["O", 0.3977, 0.7164, 0.712], ["O", 0.6105, 0.3685, 0.4318], ["In", 0.1938, 0.0648, 0.7983], ["O", 0.9935, 0.2046, 0.0954], ["La", 0.794, 0.6445, 0.8599], ["O", 0.1555, 0.715, 0.5756], ["In", 0.1928, 0.429, 0.4529], ["In", 0.601, 0.3378, 0.2601], ["In", 0.0688, 0.2385, 0.2547], ["O", 0.3529, 0.9371, 0.5897], ["O", 0.2869, 0.1893, 0.9059], ["O", 0.7215, 0.1357, 0.4256], ["O", 0.9202, 0.6223, 0.4982], ["In", 0.5481, 0.632, 0.7379], ["O", 0.7392, 0.4694, 0.2248], ["O", 0.8388, 0.8406, 0.7059], ["La", 0.5601, 0.8015, 0.0318], ["In", 0.3526, 0.4078, 0.1862], ["O", 0.2031, 0.8037, 0.1607], ["O", 0.7141, 0.9325, 0.3144], ["O", 0.7789, 0.2572, 0.9292], ["In", 0.4462, 0.3975, 0.5075], ["O", 0.5023, 0.0475, 0.7606], ["In", 0.2691, 0.8872, 0.0217], ["O", 0.9336, 0.754, 0.9387], ["O", 0.9435, 0.5688, 0.7514], ["In", 0.7759, 0.2684, 0.5143], ["O", 0.5496, 0.2142, 0.9426], ["O", 0.4367, 0.2363, 0.5746], ["O", 0.9547, 0.6725, 0.2508], ["In", 0.4373, 0.0809, 0.9292], ["In", 0.6202, 0.6146, 0.2395], ["In", 0.0934, 0.9794, 0.3063], ["In", 0.184, 0.8874, 0.5608], ["O", 0.8677, 0.0049, 0.8771], ["O", 0.3173, 0.9519, 0.8602], ["O", 0.1005, 0.6011, 0.0422], ["In", 0.9684, 0.0293, 0.0348], ["O", 0.9749, 0.9033, 0.1839], ["In", 0.0842, 0.1948, 0.5426], ["In", 0.83, 0.8141, 0.256], ["O", 0.091, 0.949, 0.7043], ["O", 0.3753, 0.7457, 0.9871], ["O", 0.7162, 0.3537, 0.6532], ["La", 0.8174, 0.9976, 0.5333], ["O", 0.0953, 0.9064, 0.9742], ["O", 0.6618, 0.8669, 0.5436], ["O", 0.3501, 0.4339, 0.9992], ["O", 0.4937, 0.7511, 0.2275], ["In", 0.6816, 0.5016, 0.5365], ["In", 0.1456, 0.2485, 0.9998], ["O", 0.1661, 0.8383, 0.3795], ["O", 0.7098, 0.6334, 0.3992], ["O", 0.6129, 0.9819, 0.9591], ["O", 0.0869, 0.3764, 0.5958], ["O", 0.4145, 0.0401, 0.3742], ["La", 0.5315, 0.8751, 0.4017], ["O", 0.7166, 0.73, 0.1411], ["In", 0.0373, 0.7647, 0.0856], ["In", 0.2829, 0.5985, 0.99], ["O", 0.8782, 0.5073, 0.9701], ["O", 0.0704, 0.3471, 0.8734], ["La", 0.5357, 0.4134, 0.9629], ["O", 0.8462, 0.4228, 0.4763], ["O", 0.9615, 0.1072, 0.3321], ["O", 0.1809, 0.3477, 0.1504], ["La", 0.5746, 0.2268, 0.7237], ["In", 0.7047, 0.9494, 0.7978], ["O", 0.4484, 0.2549, 0.1951], ["O", 0.0595, 0.1198, 0.8979], ["In", 0.322, 0.6489, 0.5712], ["O", 0.5935, 0.8095, 0.8069], ["In", 0.7899, 0.7409, 0.5528], ["O", 0.1369, 0.569, 0.3668], ["O", 0.7083, 0.2275, 0.1769], ["O", 0.5234, 0.4781, 0.1747], ["O", 0.9769, 0.4101, 0.2501], ["O", 0.9195, 0.1776, 0.5898], ["In", 0.9581, 0.4885, 0.6046], ["In", 0.9795, 0.8738, 0.8176], ["In", 0.4374, 0.8854, 0.7385], ["In", 0.3357, 0.1033, 0.5248], ["O", 0.8065, 0.0335, 0.1041], ["In", 0.6895, 0.1311, 0.0174], ["O", 0.2187, 0.1755, 0.6612], ["La", 0.902, 0.1971, 0.7965], ["O", 0.1594, 0.2662, 0.401], ["O", 0.2822, 0.5748, 0.1771], ["O", 0.1616, 0.0449, 0.4741], ["La", 0.8535, 0.3628, 0.0863], ["In", 0.1085, 0.5181, 0.1985], ["O", 0.2977, 0.4752, 0.5889], ["O", 0.4665, 0.3875, 0.7849], ["In", 0.0478, 0.7156, 0.4211], ["O", 0.7385, 0.0926, 0.6997], ["O", 0.2086, 0.5498, 0.8372]]}, "structure_after_r2scan": {"lattice_angstrom": [[11.78, 0.24, -0.073], [0.24, 11.88, -0.301], [-0.073, -0.301, 11.815]], "sites_fractional": [["O", 0.7093, 0.6221, 0.6684], ["In", 0.3628, 0.1112, 0.2202], ["O", 0.3496, 0.4161, 0.3678], ["O", 0.898, 0.8284, 0.4437], ["O", 0.3867, 0.7334, 0.4355], ["La", 0.2638, 0.3795, 0.7687], ["In", 0.8607, 0.5272, 0.3447], ["In", 0.0363, 0.5335, 0.8973], ["In", 0.3079, 0.7331, 0.2772], ["O", 0.5053, 0.5438, 0.5829], ["In", 0.7999, 0.0832, 0.2635], ["O", 0.4084, 0.9981, 0.0816], ["O", 0.5986, 0.5918, 0.9072], ["O", 0.1886, 0.0888, 0.1956], ["O", 0.3949, 0.7212, 0.71], ["O", 0.6081, 0.3653, 0.4314], ["In", 0.1998, 0.0682, 0.7881], ["O", 0.0002, 0.2138, 0.0886], ["La", 0.7899, 0.649, 0.8648], ["O", 0.16, 0.7178, 0.5789], ["In", 0.192, 0.4172, 0.4539], ["In", 0.6004, 0.3382, 0.2578], ["In", 0.0755, 0.2359, 0.2509], ["O", 0.3575, 0.944, 0.5866], ["O", 0.2925, 0.1917, 0.9002], ["O", 0.7237, 0.1326, 0.4183], ["O", 0.9177, 0.6173, 0.5106], ["In", 0.5416, 0.6302, 0.746], ["O", 0.7353, 0.4687, 0.2293], ["O", 0.8356, 0.8386, 0.7064], ["La", 0.5569, 0.8116, 0.0377], ["In", 0.35, 0.4125, 0.1895], ["O", 0.2071, 0.8297, 0.1601], ["O", 0.7197, 0.9316, 0.3133], ["O", 0.7819, 0.2614, 0.9314], ["In", 0.4451, 0.3891, 0.5116], ["O", 0.5189, 0.0381, 0.7619], ["In", 0.2735, 0.8975, 0.0168], ["O", 0.9588, 0.7434, 0.9157], ["O", 0.9257, 0.5461, 0.7601], ["In", 0.7693, 0.2671, 0.5115], ["O", 0.5539, 0.2173, 0.9375], ["O", 0.4368, 0.2306, 0.5731], ["O", 0.9499, 0.6553, 0.2671], ["In", 0.4451, 0.0833, 0.9296], ["In", 0.617, 0.6158, 0.2394], ["In", 0.1044, 0.968, 0.2921], ["In", 0.1935, 0.884, 0.5534], ["O", 0.8729, 0.0087, 0.8683], ["O", 0.3242, 0.9561, 0.8575], ["O", 0.0987, 0.6083, 0.0552], ["In", 0.9759, 0.0459, 0.0197], ["O", 0.9701, 0.8875, 0.1918], ["In", 0.0785, 0.1876, 0.5296], ["In", 0.833, 0.8013, 0.2607], ["O", 0.0963, 0.948, 0.6983], ["O", 0.3744, 0.7458, 0.9927], ["O", 0.7045, 0.3506, 0.6535], ["La", 0.811, 0.9942, 0.5287], ["O", 0.0968, 0.915, 0.9703], ["O", 0.6551, 0.8719, 0.5508], ["O", 0.3461, 0.4367, 0.0031], ["O", 0.4907, 0.7556, 0.2313], ["In", 0.6736, 0.5023, 0.5375], ["In", 0.1501, 0.2582, 0.9951], ["O", 0.1603, 0.8217, 0.375], ["O", 0.7013, 0.6322, 0.4073], ["O", 0.6185, 0.9866, 0.9646], ["O", 0.0843, 0.3676, 0.5886], ["O", 0.4105, 0.0385, 0.3682], ["La", 0.5274, 0.8759, 0.4042], ["O", 0.7118, 0.7257, 0.1419], ["In", 0.0454, 0.7781, 0.0722], ["In", 0.28, 0.6029, 0.0011], ["O", 0.8769, 0.5191, 0.9834], ["O", 0.0756, 0.3591, 0.8754], ["La", 0.5329, 0.4172, 0.9647], ["O", 0.838, 0.4187, 0.4798], ["O", 0.9719, 0.1076, 0.3234], ["O", 0.1822, 0.3509, 0.1539], ["La", 0.5718, 0.2249, 0.7227], ["In", 0.6997, 0.9515, 0.7947], ["O", 0.449, 0.2547, 0.1932], ["O", 0.0643, 0.1292, 0.8867], ["In", 0.3265, 0.6414, 0.5658], ["O", 0.5966, 0.8061, 0.8157], ["In", 0.7814, 0.7377, 0.5586], ["O", 0.1329, 0.5586, 0.3799], ["O", 0.7159, 0.2278, 0.178], ["O", 0.5191, 0.4783, 0.1771], ["O", 0.9789, 0.4056, 0.2571], ["O", 0.9163, 0.176, 0.5842], ["In", 0.9536, 0.4808, 0.6063], ["In", 0.9851, 0.873, 0.8047], ["In", 0.4429, 0.885, 0.7317], ["In", 0.3285, 0.1055, 0.5168], ["O", 0.8213, 0.0365, 0.0959], ["In", 0.6977, 0.1365, 0.0158], ["O", 0.2149, 0.1747, 0.6534], ["La", 0.8992, 0.1981, 0.7892], ["O", 0.1745, 0.2502, 0.3992], ["O", 0.2759, 0.5825, 0.1878], ["O", 0.1615, 0.0338, 0.4648], ["La", 0.8552, 0.3713, 0.088], ["In", 0.0988, 0.5255, 0.2083], ["O", 0.2934, 0.4719, 0.5925], ["O", 0.4623, 0.3911, 0.7854], ["In", 0.0433, 0.7085, 0.4345], ["O", 0.7393, 0.0932, 0.6995], ["O", 0.2035, 0.5588, 0.8446]]}, "run_times": ["r²SCAN and HSE06 on the channel in our DFT code, 2 runs (3 to 12 atoms): 17 to 235 s each on 16 vCPUs (AMD EPYC, Intel Xeon).", "melt, quench and vibrations of the glass with PET-MAD, 6 runs (110 atoms): 834 to 1,153 s each on 4 vCPUs (Intel Xeon).", "r²SCAN relaxation of the glass in our DFT code, 6 runs (110 atoms): 163 to 472 s each on 16 vCPUs (AMD EPYC, Intel Xeon).", "levels of the glass in our DFT code, once with HSE06 and twice with dielectric-dependent PBE0, 6 runs (110 atoms): 335 to 518 s each on 16 vCPUs (AMD EPYC).", "melt and quench of the film with PET-MAD, 16 runs (162 atoms): 1,438 to 3,337 s each on 4 vCPUs (AMD EPYC, Intel Xeon).", "relaxation of the sheet on the film with PET-MAD and D3, 16 runs (198 atoms): 345 to 1,039 s each on 4 vCPUs (AMD EPYC, Intel Xeon).", "r²SCAN+rVV10 relaxation of the stack in our DFT code, 16 runs (198 atoms): 108 to 291 s each on 16 vCPUs (AMD EPYC, Intel Xeon)."]}